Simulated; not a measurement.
{"material": "amorphous TiO₂", "defect": "Cu in place of Ti", "method": "These results are calculated by density functional theory, in the hybrid HSE06 unless a key names another functional. The film is modelled by 6 periodic cells, with no surface, which were chosen from 8 for a low energy and a wide gap. First the learned potential PET-MAD-S 1.6 quenched them from the melt at about 50 K/ps, with springs to keep hot anions from pairing. r²SCAN then aged each by keeping whichever of over 100 local disturbances lowered it, and r²SCAN+rVV10 relaxed it to zero stress. Plain r²SCAN then relaxed its atoms once more. Each site is a random Ti atom of a cell. The film only relaxes about the defect, and isn't melted or annealed with it, so an impurity that was there during growth may be bonded otherwise. Our plane-wave PAW DFT code relaxed each charge at fixed volume and spin, first in r²SCAN (500 eV) from distorted starts and from the neighbouring charges' structures, and then in HSE06 (450 eV) from the best of those, and at some sites also from the bond that two holes make in the cell with nothing added, at Γ. Spin–orbit coupling and zero-point motion are left out. Charged cells have Kumagai and Oba's correction, and vertical levels that of Gake et al., both in our own code, with the film's dielectric constants from perturbation theory in r²SCAN, at Γ in one to three of its cells. A carrier that is trapped away from the defect gets a point charge of its own, even in a neutral cell. Where such a neutral has one pair and no spin, the defect's point charge is shifted by the dipole of the ions' moves. With a distant carrier the correction is rough, and can be off by more than the error stated below.", "known_error": "In our tests, mostly on vacancies, H and main-group guests in oxides and nitrides, a site's thermodynamic level in HSE06 moved by 0.05 eV in VASP at the same structures (root mean square), by 0.2 in a cell four times as large, and by 0.2 with 60% more starts, which moved a mean of six sites by 0.1. Most hardly moved, and a few by 1 eV or more. Those starts moved HSE06's vertical levels by 0.4 eV, and formation energies in both HSE06 and r²SCAN by 0.2, apart from two sites in Si₃N₄. Where we compared them, HSE06's gaps of such cells lay from about 1.5 eV under measured ones (SiO₂ and AlN) to about 1 over (Nb₂O₅), so whether a level near an edge is in a real film's gap isn't settled.", "check_against_measurements": "In HSE06, eleven vertical levels in amorphous oxides were 0.9 eV from measured absorption, photoemission and detrapping energies (root mean square), which misses our bar of 0.6, though an absorption also has the attraction that these leave out. The error in a change was 1.2 eV, against 2.1 for predicting none. HSE06's thermodynamic levels in two silicate glasses failed against redox potentials in melts: under 80% of pairs were in order, and changes were worse than predicting none. A melt compensates each charge and these cells don't, and the errors follow the defect's charge, by about 1 eV for each unit.", "definitions": "A level is the Fermi level at which two relaxed charges are equal in energy, whatever barrier lies between them. A vertical level keeps the atoms of its first charge, and has no attraction between electron and hole. Each method's edges are its own highest filled and lowest empty levels of the same cell with nothing added. They can be tail states, and they and the film's own traps can lie on the miscoordinated atoms that a fast quench leaves. U is the level at which a charge gains an electron less that at which it loses one. It is given only at sites where every carrier is on or beside the defect, and the spin on the Cu changes in both steps with no bond between anions made or broken, so its mean needn't be the difference of the mean levels. A carrier counts as spread if under about half of it lies in a sphere of 15 atoms' volume. So small a cell can't hold a shallow, hydrogen-like state. A state with no unpaired electron is spin-restricted. Some vertical levels' final states were also tried with two unpaired electrons, of parallel or opposed spins, and the lowest that is on or beside the defect counts. Each method has its own state of each charge, which is the lowest that it found before any correction, except that one with a spread carrier has to be 0.7 eV lower to count, and one with a carrier trapped elsewhere 0.5 eV. Charges that weren't tried can be lower, as the film itself can trap further carriers. A bond is any contact within 0.45 Å of the covalent radii's sum that no third atom bridges at over 80°. But two cations, or two anions, that have two N or O neighbours in common count as bonded only if they share a filled orbital near the gap. Formation energies have the Fermi level at the method's own valence edge, and exchange atoms with fcc Cu and ω-Ti. They leave out what the glass itself gained, where undoing the defect shows a gain. If the Cu held all the change, its formal valence would be the charge plus 4. An atom's spin or share is that in its Voronoi cell. Where a state lists contacts between the film's cations, two that have an N or O neighbour in common appear only if they share a filled orbital near the gap. A real bond can be missing from that list.", "charges_tried": ["0", "−1", "−2", "−3"], "site": "6 of 6", "place_angstrom": [7.83, 5.43, 0.76], "bonds_of_the_Ti_that_was_there_in_r2scan": "O at 1.91, O at 1.93, O at 1.96, O at 1.98, O at 1.99, O at 2.02 Å", "the_host_cells_atoms_by_number_of_bonds_in_r2scan": {"O": {"2": 15, "3": 45, "4": 12}, "Ti": {"5": 8, "6": 23, "7": 5}}, "structure_before_relaxing_made_from_the_r2scan_host": {"lattice_angstrom": [[10.582, -0.169, -0.152], [-0.168, 10.951, 0.12], [-0.153, 0.122, 10.548]], "positions_angstrom": {"O1": [-0.01, 3.15, 8.22], "O2": [9.37, 5.27, 8.88], "O3": [4.66, -0.02, 1.69], "O4": [3.52, 3.83, 6.7], "O5": [1.16, 2.45, 2.52], "O6": [7.96, 3.39, 7.78], "O7": [9.93, 7.89, 6.51], "O8": [0.43, 7.26, 8.75], "O9": [1.83, 9.92, 9.15], "O10": [1.32, 9.81, 6.56], "O11": [4.61, 10.17, 10.16], "O12": [5.74, 5.97, 4.16], "O13": [5.62, 3.78, 8.56], "O14": [8.03, 3.57, 0.27], "O15": [0.67, 0.61, 4.63], "O16": [9.16, 1.46, 3.09], "O17": [7.42, 1.65, 5.21], "O18": [1.47, 5.74, 0.22], "O19": [4.72, 2.76, 0.78], "O20": [10.18, -0.33, 0.87], "O21": [1.76, 2.77, 5.14], "O22": [5.36, 8.09, 8.54], "O23": [0.26, 4.29, 3.61], "O24": [9.64, 9.71, 8.53], "O25": [5.68, 10.99, 4.35], "O26": [4.63, 3.5, 3.89], "O27": [6.1, 4.71, 1.46], "O28": [6.47, 1.17, 0.17], "O29": [2.71, 4.11, 1.88], "O30": [10.23, 8.82, 3.35], "O31": [8.55, 1.42, 9.38], "O32": [7.33, 10.29, 2.22], "O33": [3.77, 10.02, 7.43], "O34": [6.11, 7.77, 0.71], "O35": [7.59, 6.44, 2.45], "O36": [2.42, 8.8, 2.45], "O37": [0.41, 1.0, 9.59], "O38": [1.6, 11.02, 2.26], "O39": [7.51, 7.66, 5.13], "O40": [1.88, 4.78, 8.23], "O41": [8.64, 7.13, 0.03], "O42": [3.81, 5.35, 9.89], "O43": [2.73, 7.62, 7.74], "O44": [9.64, 6.5, 4.27], "O45": [8.19, 5.31, 6.35], "O46": [0.36, 5.3, 6.32], "O47": [4.0, 1.53, 8.75], "O48": [7.36, 9.68, 10.12], "O49": [9.75, 5.23, 1.09], "O50": [1.84, 1.57, 7.21], "O51": [6.51, 9.68, 6.74], "O52": [2.88, 5.04, 4.55], "O53": [3.11, 10.13, 4.9], "O54": [6.7, 5.86, 9.69], "O55": [5.56, 5.92, 6.8], "O56": [6.58, 1.99, 2.82], "O57": [8.51, 10.13, 4.84], "O58": [3.34, 1.38, 3.77], "O59": [4.65, 8.32, 5.73], "O60": [1.79, 7.45, 5.09], "O61": [7.66, 7.31, 7.89], "O62": [5.93, 3.48, 5.94], "O63": [0.57, 8.12, 0.8], "O64": [5.29, 8.68, 2.81], "O65": [2.96, 7.82, 10.3], "O66": [0.15, 3.09, 0.41], "O67": [2.66, 1.29, 0.13], "O68": [7.97, 4.11, 4.16], "O69": [9.87, 2.75, 5.64], "O70": [4.68, 1.25, 6.09], "O71": [1.31, 6.26, 2.64], "O72": [4.0, 6.35, 1.9], "Ti73": [6.78, 5.05, 8.0], "Ti74": [2.17, 0.76, 5.47], "Ti75": [6.95, 7.91, 9.56], "Ti76": [10.16, 6.58, 10.28], "Ti77": [2.37, 7.3, 1.41], "Ti78": [5.65, 1.98, 4.56], "Ti79": [6.58, 2.72, 1.18], "Ti80": [0.74, 4.36, 1.75], "Ti81": [4.63, 4.91, 5.28], "Ti82": [11.09, 9.3, 1.92], "Ti83": [7.84, 5.87, 4.22], "Ti84": [0.95, 1.36, 0.87], "Ti85": [4.27, 4.63, 0.94], "Ti86": [-0.04, 2.32, 4.13], "Ti87": [3.79, 9.01, 8.99], "Ti88": [0.86, 6.01, 4.39], "Ti89": [5.02, 10.27, 5.98], "Ti90": [7.78, 0.33, 3.63], "Ti91": [4.69, 2.73, 7.41], "Ti92": [8.13, 3.26, 5.85], "Ti93": [9.2, 3.14, 9.23], "Ti94": [3.24, 10.59, 3.04], "Ti95": [9.7, 6.07, 7.18], "Ti96": [6.29, 7.83, 6.63], "Ti97": [2.78, 3.29, 3.62], "Ti98": [9.21, 8.47, 4.88], "Ti99": [4.68, 1.02, -0.04], "Ti100": [2.35, 6.23, 9.11], "Ti101": [1.21, 3.59, 6.98], "Ti102": [0.48, 9.05, 8.02], "Ti103": [9.09, -0.21, 9.76], "Ti104": [2.06, 0.79, 8.9], "Ti105": [2.75, 8.54, 6.1], "Ti106": [5.65, 6.99, 2.47], "Ti107": [5.99, 9.63, 1.24], "Cu108": [7.83, 5.43, 0.76]}}, "gap_in_hse06_ev": 4.19, "gap_in_r2scan_ev": 2.93, "levels": [{"charges": "0/−1", "above_valence_edge_in_hse06_ev": 2.49, "below_conduction_edge_in_hse06_ev": 1.69, "above_valence_edge_in_r2scan_ev": 1.04, "notes_on_hse06": ["Here a carrier lies mainly on the film's atoms beyond the defect's first neighbours at charge 0, in a trap that the film has anyway or that the defect made."]}, {"charges": "−1/−2", "above_valence_edge_in_hse06_ev": 1.2, "below_conduction_edge_in_hse06_ev": 2.99, "above_valence_edge_in_r2scan_ev": 0.97}, {"charges": "−2/−3", "above_valence_edge_in_hse06_ev": 3.6, "below_conduction_edge_in_hse06_ev": 0.59, "above_valence_edge_in_r2scan_ev": 2.58}, {"charges": "0/−2", "above_valence_edge_in_hse06_ev": 1.85, "below_conduction_edge_in_hse06_ev": 2.34, "above_valence_edge_in_r2scan_ev": 1.0, "notes_on_hse06": ["Here a carrier lies mainly on the film's atoms beyond the defect's first neighbours at charge 0, in a trap that the film has anyway or that the defect made."]}], "vertical_levels": [{"from_charge": "−1", "to_charge": "−2", "above_valence_edge_in_hse06_ev": 2.32, "below_conduction_edge_in_hse06_ev": 1.86}, {"from_charge": "−2", "to_charge": "−1", "above_valence_edge_in_hse06_ev": 0.24, "below_conduction_edge_in_hse06_ev": 3.95}, {"from_charge": "−2", "to_charge": "−3", "above_valence_edge_in_hse06_ev": 4.43, "below_conduction_edge_in_hse06_ev": -0.24, "notes_on_hse06": ["Here it lies within the conduction band."]}, {"from_charge": "−3", "to_charge": "−2", "above_valence_edge_in_hse06_ev": 2.57, "below_conduction_edge_in_hse06_ev": 1.61}], "u_by_charge_in_hse06_ev": {"−2": 2.4}, "states_in_hse06": [{"charge": "0", "unpaired_electrons": 1, "carriers": "some trapped elsewhere in the film", "lowest_of_the_charges_tried_at_fermi_levels": "below 1.85 eV", "formation_energy_in_r2scan_ev": 8.98, "correction_included_in_hse06_ev": 0.05, "bonds_of_the_added_Cu": "O at 1.92, O at 1.94, O at 1.95, O at 1.95 Å", "new_bonds_between_anions": ["O6–O13 at 1.42 Å"], "atoms_with_most_spin": [{"atom": "Cu108", "spin": 0.73}], "trapped_pairs": [{"what": "two holes, in a new bond", "mainly_on": [{"atom": "O6", "from_the_added_atom_angstrom": 4.2, "bonds": "O at 1.42, Ti at 2.00, Ti at 2.24, Ti at 2.42 Å"}, {"atom": "O13", "from_the_added_atom_angstrom": 4.0, "bonds": "O at 1.42, Ti at 1.98, Ti at 2.09 Å"}]}], "other_minima": [{"uncorrected_energy_over_this_in_hse06_ev": 1.21, "unpaired_electrons": 1}, {"uncorrected_energy_over_this_in_hse06_ev": 1.24, "unpaired_electrons": 1, "carriers": "on or beside the defect"}, {"uncorrected_energy_over_this_in_hse06_ev": 2.05, "unpaired_electrons": 3, "carriers": "on or beside the defect"}, {"uncorrected_energy_over_this_in_hse06_ev": 2.33, "unpaired_electrons": 1, "carriers": "on or beside the defect"}, {"uncorrected_energy_over_this_in_hse06_ev": 2.57, "unpaired_electrons": 3, "carriers": "on or beside the defect"}, {"uncorrected_energy_over_this_in_hse06_ev": 2.66, "unpaired_electrons": 3, "carriers": "on or beside the defect"}], "unpaired_electrons_tried_in_either_method": [1, 3], "starts": {"HSE06": 8, "r²SCAN": 22}, "largest_force_ev_per_angstrom": 0.026, "relaxed_positions_of_atoms_that_moved_over_0.15_angstrom": {"O1": [-0.4, 3.26, 8.11], "O2": [9.22, 5.33, 8.88], "O4": [3.75, 3.9, 6.81], "O6": [7.55, 3.45, 8.03], "O13": [6.2, 3.51, 8.48], "O14": [8.03, 3.41, 0.34], "O40": [1.75, 4.64, 8.25], "O41": [8.81, 7.49, -0.2], "O45": [8.32, 5.24, 6.4], "Ti73": [7.03, 5.39, 8.07], "Ti75": [6.95, 7.82, 9.68], "Ti83": [7.92, 6.0, 4.22], "Ti88": [1.13, 5.96, 4.41], "Ti92": [8.12, 3.37, 5.68], "Ti93": [9.16, 3.06, 9.54], "Ti101": [0.94, 3.5, 7.03], "Cu108": [7.9, 5.12, 1.25]}}, {"charge": "−1", "unpaired_electrons": 0, "carriers": "on or beside the defect", "formation_energy_in_r2scan_ev": 10.01, "correction_included_in_hse06_ev": 0.07, "bonds_of_the_added_Cu": "O at 1.82, O at 1.82, O at 1.82, O at 1.85 Å", "other_minima": [{"uncorrected_energy_over_this_in_hse06_ev": 0.45, "unpaired_electrons": 2}, {"uncorrected_energy_over_this_in_hse06_ev": 0.88, "unpaired_electrons": 0, "carriers": "some trapped elsewhere in the film"}, {"uncorrected_energy_over_this_in_hse06_ev": 1.09, "unpaired_electrons": 2, "carriers": "some trapped elsewhere in the film"}, {"uncorrected_energy_over_this_in_hse06_ev": 1.94, "unpaired_electrons": 0}, {"uncorrected_energy_over_this_in_hse06_ev": 2.22, "unpaired_electrons": 2, "carriers": "some trapped elsewhere in the film"}], "unpaired_electrons_tried_in_either_method": [0, 2], "starts": {"HSE06": 6, "r²SCAN": 16}, "largest_force_ev_per_angstrom": 0.027, "relaxed_positions_of_atoms_that_moved_over_0.15_angstrom": {"O41": [8.81, 7.47, -0.22], "Ti75": [6.96, 7.72, 9.59], "Cu108": [7.91, 5.01, 1.28]}}, {"charge": "−2", "unpaired_electrons": 1, "carriers": "on or beside the defect", "lowest_of_the_charges_tried_at_fermi_levels": "above 1.85 eV and below 3.60 eV", "formation_energy_in_r2scan_ev": 10.99, "correction_included_in_hse06_ev": 0.2, "bonds_of_the_added_Cu": "O at 1.90, O at 1.94, O at 1.95, O at 1.96 Å", "atoms_with_most_spin": [{"atom": "Cu108", "spin": 0.72}], "unpaired_electrons_tried_in_either_method": [1], "starts": {"HSE06": 1, "r²SCAN": 11}, "largest_force_ev_per_angstrom": 0.036, "relaxed_positions_of_atoms_that_moved_over_0.15_angstrom": {"O14": [8.04, 3.38, 0.25], "O41": [8.82, 7.44, -0.19], "Ti75": [6.99, 7.72, 9.61], "Ti93": [9.08, 3.07, 9.3], "Cu108": [7.92, 5.08, 1.21]}}, {"charge": "−3", "unpaired_electrons": 0, "carriers": "on or beside the defect", "lowest_of_the_charges_tried_at_fermi_levels": "above 3.60 eV", "formation_energy_in_r2scan_ev": 13.56, "correction_included_in_hse06_ev": 0.46, "bonds_of_the_added_Cu": "O at 1.99, O at 2.08, O at 2.12, O at 2.17, O at 2.20 Å", "other_minima": [{"uncorrected_energy_over_this_in_hse06_ev": 0.26, "unpaired_electrons": 2, "carriers": "some trapped elsewhere in the film"}], "unpaired_electrons_tried_in_either_method": [0, 2], "starts": {"HSE06": 2, "r²SCAN": 12}, "largest_force_ev_per_angstrom": 0.041, "relaxed_positions_of_atoms_that_moved_over_0.15_angstrom": {"O14": [8.03, 3.28, 0.15], "O27": [5.97, 4.65, 1.55], "O31": [8.54, 1.28, 9.28], "O35": [7.54, 6.63, 2.59], "O41": [8.84, 7.46, -0.21], "Ti75": [7.0, 7.73, 9.63], "Ti93": [9.04, 3.02, 9.3], "Ti103": [9.0, -0.35, 9.76], "Cu108": [7.88, 5.28, 0.99]}}]}